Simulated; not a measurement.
{"material": "amorphous SiO₂/largely crystalline HfO₂ with an oxide layer of 50% Ge and 50% Lu", "family": "dipole layers between amorphous silica and largely crystalline hafnia", "design": {"dopant": "Ge", "codopant": "Lu", "share": 50}, "added_cations_1e14_per_cm2": {"Ge": 3.63, "Lu": 3.63}, "method": "Learned potentials made this structure. NEP89 quenched the two films, and PET-MAD relaxed them, and then, with every mass set to 25 u, melted the middle of the stack at 5000 K, held it at 3200 K for 4.5 ps, cooled it to 1400 K in 9 ps and then to 100 K, and relaxed it. r²SCAN at 500 eV (PAW, Γ point, dipole correction) then relaxed it for up to 12 steps, towards 0.12 eV/Å. Atoms tagged 0 stayed where the potentials put them, and those tagged 2 moved as one body. The undoped stacks' and crystalline oxides' values were calculated beforehand in the DFT code, with the same PAW files. A threshold shift is the vacuum step of a blank, which is the same stack with a layer of HfO₂, less this stack's.", "check_against_measurements": "This method missed its check: for six elements, differences between mean shifts were 0.32 V off, where 0.25 was allowed and predicting no change gives 0.44. That supports a large change's direction, and not its size. The other quantities are unchecked. No measured shift was compared for Ge. No measured shift was compared for Lu.", "limits": "There is no silicon channel, gate metal or fixed charge, and the layer was put at the interface by hand. The potentials have no explicit long-range electrostatics. PET-MAD's energies favour large dipoles more than r²SCAN's do, so it probably exaggerates differences between layers. The slab's free faces can set its gap. The melt's height is fixed by an assumed volume for each oxide, which the added thickness mostly repeats.", "note": "This is one small glass. Its step scatters from glass to glass by 0.6 to 1.2 V, depending on the layer, so only the mean of many is a prediction. A state's shares are as the DFT code divides it among the atoms, and another division would give other shares.", "zero_of_the_shifts": "The blank only adds HfO₂ to HfO₂, which should shift nothing, yet its vacuum step lies 0.26 ± 0.05 V from that of the stack with no layer, for an unknown cause. So the zero of these shifts is unsure by about that much, and those from the blank were mostly more negative than the measured ones. This layer's mean shift is negative from the blank and positive from the stack with no layer, so the calculation doesn't show which way it moves a threshold.", "threshold_shift_of_all_cells_V": {"mean": -0.124, "standard_error": 0.075, "cells": 124, "mean_from_the_stack_with_no_layer": 0.142}, "r2SCAN": {"vacuum_step_hafnia_less_silica_eV": -2.386, "slab_gap_eV": 2.786, "highest_filled_state_shares": {"O": 0.93, "Si": 0.03, "Hf": 0.0, "Lu": 0.04, "Ge": 0.0}, "lowest_empty_state_shares": {"O": 0.55, "Si": 0.05, "Hf": 0.13, "Lu": 0.08, "Ge": 0.19}, "threshold_shift_V": 0.546, "largest_force_left_eV_per_angstrom": 0.1, "dopants": {"Ge": {"effective_coordination_number": 3.92, "oxygen_bond_angstrom": 1.761, "share_of_its_oxygens_on_Si": 0.5, "share_of_its_oxygens_on_Hf": 0.36}, "Lu": {"effective_coordination_number": 4.45, "oxygen_bond_angstrom": 2.173, "share_of_its_oxygens_on_Si": 0.67, "share_of_its_oxygens_on_Hf": 0.43}}, "Si_O_Si_bridges": 38, "oxygens_on_one_Si": 20, "O_O_bonds": 0}, "structure_from_the_learned_potentials": {"cell_angstrom": [10.5, 10.5, 29.0], "elements": "O Si O Si O O Si Si O Si O Si O O O O Si O O O O Si Si O O O Si O O O O O Si O O O O Si O O O O Si O O Si Si Si O O O Si O O Si O O O O O O Si Si O O O O O Si Si Si Si O Hf O O Hf O O O Hf Hf O O O Hf O Hf O Hf O O Hf O O O O Hf O O O O O Hf Hf O O Hf Hf O O Hf Hf O Hf O O Hf O O O O O O O O Hf O Hf O Hf O O O O O O Hf O O O Hf Hf Hf O O O Lu O O Lu Ge O O O O Lu Ge Ge O Ge O O Lu O O", "tags": "0011100001111100010101111001100101010111011010111111001101100000000000111122222221121211112122221211111121212222222221211112222111221212111121111111111111111111111111", "positions_angstrom": [[10.264, 2.8, 5.361], [2.263, 7.018, 6.906], [3.017, 10.446, 14.115], [5.64, 0.352, 16.765], [4.016, 7.392, 10.706], [3.798, 2.827, 8.151], [10.419, 5.594, 7.401], [8.931, 3.667, 5.87], [3.517, 6.931, 5.903], [2.315, 1.362, 14.277], [5.56, 1.82, 9.906], [10.248, 0.535, 15.953], [1.352, 1.022, 15.666], [5.046, 9.822, 10.746], [2.628, 7.058, 8.486], [5.298, 7.05, 7.727], [6.586, 6.3, 8.319], [3.592, 3.693, 11.824], [7.691, 7.498, 8.384], [8.85, 6.855, 10.71], [1.378, 5.684, 6.723], [8.162, 1.696, 10.951], [5.04, 8.38, 11.483], [8.958, 2.478, 9.765], [0.881, 0.285, 10.835], [4.754, 1.205, 6.209], [3.985, 2.627, 6.546], [7.24, 2.496, 11.978], [1.172, 2.995, 10.945], [5.816, 10.239, 8.18], [1.142, 0.468, 5.992], [4.508, 8.268, 13.064], [9.658, 3.0, 8.431], [9.483, 1.575, 12.032], [2.437, 2.69, 5.998], [1.262, 1.691, 13.121], [10.167, 6.987, 8.178], [7.977, 7.326, 12.013], [3.369, 2.616, 14.412], [6.914, 10.206, 16.082], [7.506, 3.908, 5.084], [1.502, 8.235, 10.491], [5.956, 0.294, 9.744], [3.308, 9.922, 7.302], [7.519, 0.323, 10.337], [5.055, 7.336, 6.139], [0.651, 9.498, 9.874], [9.07, 7.58, 9.25], [6.098, 5.428, 9.611], [8.775, 8.472, 12.954], [9.601, 9.04, 9.712], [1.998, 4.269, 11.578], [1.452, 8.335, 6.398], [1.031, 9.946, 8.398], [2.568, 7.07, 10.079], [10.442, 9.395, 15.35], [5.306, 8.948, 5.916], [2.171, 5.537, 10.571], [6.587, 7.934, 11.461], [5.923, 6.235, 5.274], [10.247, 4.506, 8.584], [1.723, 9.815, 6.976], [6.281, 4.722, 5.845], [6.855, 5.044, 7.334], [4.933, 3.802, 5.917], [8.547, 2.899, 7.253], [9.44, 5.187, 6.18], [0.447, 2.175, 7.846], [0.943, 2.064, 6.277], [4.836, 10.209, 6.874], [0.586, 1.628, 11.664], [0.253, 5.207, 14.145], [9.194, 1.366, 15.141], [0.653, 9.262, 18.682], [0.641, 6.399, 23.853], [0.636, 8.84, 23.914], [9.39, 2.452, 23.492], [2.386, 6.448, 21.894], [4.136, 6.398, 23.851], [2.388, 1.2, 21.91], [2.387, 7.694, 23.483], [4.443, 3.504, 17.792], [9.51, 5.456, 18.329], [9.387, 9.173, 22.101], [6.024, 3.875, 14.058], [5.89, 2.452, 23.492], [4.172, 0.033, 20.288], [6.058, 1.173, 19.902], [5.708, 6.756, 15.208], [2.386, 6.616, 19.794], [5.884, 6.452, 21.893], [2.375, 0.133, 18.438], [0.64, 5.035, 22.376], [2.388, 3.918, 22.095], [7.638, 8.841, 23.916], [0.638, 3.597, 23.91], [5.869, 4.808, 18.381], [9.387, 7.696, 23.484], [7.815, 0.133, 20.276], [4.019, 7.809, 20.104], [7.434, 7.687, 19.56], [4.459, 2.447, 19.576], [2.445, 3.07, 18.223], [9.244, 6.849, 19.768], [4.138, 10.287, 22.392], [0.383, 10.486, 20.228], [9.39, 6.448, 21.897], [0.66, 4.044, 18.638], [7.639, 10.288, 22.394], [5.889, 3.923, 22.097], [7.639, 1.155, 23.869], [2.388, 2.45, 23.492], [0.638, 10.287, 22.393], [9.392, 3.918, 22.093], [7.641, 5.035, 22.374], [0.641, 1.153, 23.869], [4.136, 8.839, 23.912], [9.415, 1.412, 19.69], [4.139, 1.153, 23.868], [5.912, 10.346, 18.362], [3.979, 5.298, 20.186], [7.608, 4.323, 16.346], [0.699, 2.495, 20.014], [5.889, 9.177, 22.105], [7.641, 3.597, 23.907], [5.888, 1.204, 21.91], [5.887, 7.695, 23.483], [9.543, 2.902, 18.196], [7.901, 4.193, 18.317], [2.332, 8.236, 17.981], [4.138, 5.034, 22.375], [2.387, 9.173, 22.101], [7.674, 5.273, 20.195], [9.389, 1.199, 21.911], [2.924, 7.257, 15.379], [7.636, 6.4, 23.847], [7.466, 2.498, 19.421], [2.558, 1.583, 19.766], [0.803, 5.19, 20.259], [4.27, 9.959, 16.581], [4.137, 3.596, 23.908], [7.279, 5.614, 14.889], [4.078, 9.194, 18.667], [5.734, 6.463, 19.683], [1.912, 5.689, 17.936], [5.427, 7.705, 18.025], [0.154, 6.845, 14.152], [4.85, 3.68, 9.718], [1.1, 4.876, 15.521], [5.341, 1.948, 16.878], [8.181, 2.665, 13.848], [4.341, 3.83, 13.555], [3.858, 4.705, 16.285], [9.462, 8.295, 18.206], [10.1, 0.339, 17.584], [8.298, 7.365, 15.632], [2.443, 9.4, 15.778], [2.462, 5.697, 16.264], [9.465, 8.085, 14.523], [0.662, 7.763, 20.054], [4.337, 6.981, 14.221], [9.319, 4.458, 14.172], [1.162, 4.731, 12.884], [7.397, 8.544, 17.469], [7.647, 6.114, 13.0], [3.73, 5.489, 13.575]]}, "structure_after_r2SCAN": {"cell_angstrom": [10.5, 10.5, 29.0], "elements": "O Si O Si O O Si Si O Si O Si O O O O Si O O O O Si Si O O O Si O O O O O Si O O O O Si O O O O Si O O Si Si Si O O O Si O O Si O O O O O O Si Si O O O O O Si Si Si Si O Hf O O Hf O O O Hf Hf O O O Hf O Hf O Hf O O Hf O O O O Hf O O O O O Hf Hf O O Hf Hf O O Hf Hf O Hf O O Hf O O O O O O O O Hf O Hf O Hf O O O O O O Hf O O O Hf Hf Hf O O O Lu O O Lu Ge O O O O Lu Ge Ge O Ge O O Lu O O", "tags": "0011100001111100010101111001100101010111011010111111001101100000000000111122222221121211112122221211111121212222222221211112222111221212111121111111111111111111111111", "positions_angstrom": [[10.264, 2.8, 5.361], [2.263, 7.018, 6.906], [3.103, 10.462, 13.732], [5.914, 0.099, 16.224], [4.025, 7.438, 10.681], [3.798, 2.827, 8.151], [10.419, 5.594, 7.401], [8.931, 3.667, 5.87], [3.517, 6.931, 5.903], [2.399, 1.349, 14.036], [5.689, 1.867, 9.844], [10.428, 0.369, 15.688], [1.508, 0.888, 15.431], [5.048, 9.905, 10.72], [2.628, 7.058, 8.486], [5.298, 7.05, 7.727], [6.586, 6.3, 8.319], [3.615, 3.536, 11.654], [7.691, 7.498, 8.384], [8.88, 6.784, 10.628], [1.378, 5.684, 6.723], [8.181, 1.646, 10.925], [5.08, 8.44, 11.387], [8.924, 2.502, 9.754], [0.987, 0.194, 10.84], [4.754, 1.205, 6.209], [3.985, 2.627, 6.546], [7.274, 2.37, 12.017], [1.182, 2.921, 10.755], [5.816, 10.239, 8.18], [1.142, 0.468, 5.992], [4.641, 8.314, 12.995], [9.658, 3.0, 8.431], [9.538, 1.474, 11.916], [2.437, 2.69, 5.998], [1.283, 1.766, 12.993], [10.167, 6.987, 8.178], [7.965, 7.301, 11.861], [3.451, 2.581, 14.236], [7.222, 9.968, 15.601], [7.506, 3.908, 5.084], [1.482, 8.151, 10.495], [6.0, 0.319, 9.709], [3.308, 9.922, 7.302], [7.556, 0.276, 10.288], [5.055, 7.336, 6.139], [0.676, 9.439, 9.864], [9.077, 7.582, 9.218], [6.132, 5.485, 9.641], [8.802, 8.398, 12.81], [9.613, 9.025, 9.72], [2.053, 4.16, 11.38], [1.452, 8.335, 6.398], [1.031, 9.946, 8.398], [2.594, 7.041, 10.064], [10.599, 9.263, 15.078], [5.306, 8.948, 5.916], [2.286, 5.463, 10.449], [6.624, 7.988, 11.294], [5.923, 6.235, 5.274], [10.247, 4.506, 8.584], [1.723, 9.815, 6.976], [6.281, 4.722, 5.845], [6.855, 5.044, 7.334], [4.933, 3.802, 5.917], [8.547, 2.899, 7.253], [9.44, 5.187, 6.18], [0.447, 2.175, 7.846], [0.943, 2.064, 6.277], [4.836, 10.209, 6.874], [0.616, 1.584, 11.54], [0.332, 5.12, 13.901], [9.376, 1.248, 14.96], [0.958, 8.989, 18.279], [0.931, 6.15, 23.354], [0.926, 8.591, 23.416], [9.681, 2.203, 22.993], [2.677, 6.199, 21.396], [4.427, 6.148, 23.353], [2.678, 0.951, 21.412], [2.677, 7.445, 22.985], [4.713, 3.267, 17.209], [9.76, 5.191, 17.8], [9.677, 8.924, 21.603], [6.054, 3.859, 13.869], [6.18, 2.203, 22.993], [4.45, -0.194, 19.78], [6.341, 0.954, 19.41], [5.816, 6.642, 15.012], [2.702, 6.403, 19.339], [6.175, 6.203, 21.395], [2.647, -0.1, 17.882], [0.93, 4.786, 21.878], [2.678, 3.669, 21.596], [7.929, 8.592, 23.418], [0.928, 3.348, 23.412], [6.139, 4.569, 17.85], [9.678, 7.447, 22.986], [8.091, -0.128, 19.749], [4.353, 7.574, 19.651], [7.774, 7.427, 19.178], [4.76, 2.201, 18.979], [2.73, 2.838, 17.701], [9.581, 6.55, 19.285], [4.428, 10.038, 21.894], [0.731, 10.266, 19.772], [9.681, 6.199, 21.399], [0.937, 3.804, 18.141], [7.929, 10.039, 21.896], [6.18, 3.674, 21.598], [7.93, 0.906, 23.371], [2.679, 2.201, 22.994], [0.928, 10.038, 21.894], [9.682, 3.669, 21.594], [7.932, 4.786, 21.875], [0.932, 0.904, 23.37], [4.426, 8.59, 23.414], [9.71, 1.165, 19.19], [4.43, 0.904, 23.369], [6.176, 10.164, 17.847], [4.28, 5.055, 19.701], [7.79, 3.902, 15.848], [1.003, 2.258, 19.506], [6.179, 8.928, 21.606], [7.932, 3.348, 23.408], [6.179, 0.955, 21.412], [6.178, 7.446, 22.985], [9.831, 2.655, 17.708], [8.173, 3.912, 17.823], [2.649, 7.967, 17.63], [4.428, 4.785, 21.877], [2.677, 8.924, 21.603], [7.952, 4.995, 19.692], [9.679, 0.95, 21.413], [3.026, 7.121, 15.047], [7.926, 6.151, 23.349], [7.763, 2.254, 18.948], [2.842, 1.335, 19.226], [1.024, 4.969, 19.768], [4.571, 9.665, 16.074], [4.428, 3.346, 23.41], [7.355, 5.488, 14.628], [4.394, 8.934, 18.194], [6.056, 6.202, 19.207], [2.157, 5.482, 17.553], [5.796, 7.504, 17.616], [0.292, 6.758, 13.898], [4.909, 3.703, 9.649], [1.181, 4.739, 15.271], [5.589, 1.696, 16.27], [8.211, 2.587, 13.885], [4.4, 3.79, 13.341], [4.039, 4.598, 15.842], [9.803, 8.009, 17.777], [10.253, 0.097, 17.313], [8.458, 7.17, 15.412], [2.664, 9.306, 15.343], [2.615, 5.556, 15.872], [9.587, 7.96, 14.3], [0.966, 7.536, 19.651], [4.501, 6.888, 13.965], [9.382, 4.437, 13.886], [1.282, 4.64, 12.699], [7.73, 8.439, 17.182], [7.569, 6.069, 12.794], [3.893, 5.476, 13.17]]}, "run_times": ["melt and quench of 2 cells with the learned potential PET-MAD, 64 runs (166 atoms): 2,081 to 5,269 s each on 4 vCPUs (AMD EPYC, Intel Xeon).", "r²SCAN relaxation, 128 runs (166 atoms): 111 to 739 s each on 16 vCPUs (AMD EPYC, Intel Xeon).", "HSE06 single point, 4 runs (166 atoms): 415 to 2,049 s each on 16 vCPUs (AMD EPYC, Intel Xeon)."]}